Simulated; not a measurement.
{"formula": "La5O2NS4", "space_group": "C2/m", "property": "point defect", "of": {"defect": "N vacancy"}, "method": {"name": "HSE06 supercell at one k-point, with the atoms held where r²SCAN left them after a search in PBEsol, and corrected for its size", "program": "VASP 6.6.1, with our DFT code for the band gap and the permittivities, and pydefect 0.10.1 for the correction", "known_error": "Seven anion vacancies' levels were 0.5 eV from measured ones on average."}, "notes": ["Charges from +3 to +1 were calculated, in a supercell of 72 atoms whose images lie 10.0 Å apart. There, at one mean-value k-point, away from Γ, VASP relaxed six defect structures with PBEsol, and then, with r²SCAN, the best at each charge that the defect held. A relaxation stops, often at its first step in the second functional, once it is predicted to gain under 4 meV more in the first or 8 meV in the second, and that gain is counted. One that runs out of steps may have up to 50 meV left. The size correction (after Kumagai and Oba) uses a static permittivity of 19 to 21 by axis.", "The remaining notes are on the crystal's structure and ground state.", "The gap in r²SCAN is typically 20 to 30% too narrow, by our tests."], "caution": "Some of these results are doubtful; see the notes after them.", "values": {"host_band_gap_eV": 2.27, "stable_charges": [3, 2, 1, 0], "further_charges_may_be_stable": true, "transition_levels": [{"charges": "+3/+2", "above_valence_band_eV": 1.09, "below_conduction_band_eV": 1.18}, {"charges": "+2/+1", "above_valence_band_eV": 1.98, "below_conduction_band_eV": 0.3}, {"charges": "+1/0", "above_valence_band_eV": null, "below_conduction_band_eV": null}]}, "structure": {"cell": {"a": 15.784, "b": 4.097, "c": 16.79, "beta": 101.04}, "sites": [["La", "4i", 0.0165, 0, 0.1673], ["La", "4i", 0.0778, 0, 0.5933], ["La", "4i", 0.2667, 0, 0.2064], ["La", "4i", 0.3592, 0, 0.5859], ["La", "4i", 0.3756, 0, 0.9755], ["O", "4i", 0.1379, 0, 0.0964], ["O", "4i", 0.4966, 0, 0.0857], ["N", "4i", 0.0728, 0, 0.4504], ["S", "4i", 0.1785, 0, 0.9005], ["S", "4i", 0.2869, 0, 0.4058], ["S", "4i", 0.3424, 0, 0.7567], ["S", "4i", 0.453, 0, 0.2836]], "relaxed_in": "r²SCAN", "starting_structure": "a calculated one from the Materials Project"}, "ground_state": {"method": "r²SCAN", "program": "our DFT code", "energy_above_hull_meV_per_atom": 3, "magnetic_order": "none"}, "notes_on_the_results": {"notes": ["VASP then ran HSE06 on three of the defect's structures and on the perfect cell, with the atoms held. Those are the states that were stable in r²SCAN or might become so, and the hybrid hasn't tested any other charge. The valence-band top is the perfect cell's highest level, moved by r²SCAN's step from its k-point to the true top, and the gap of 2.3 eV is HSE06's by our DFT code.", "As the Fermi level rises through the gap, the defect's charge goes from +3 to +2, then +1, then 0. (+3/+2) lies 1.09 eV above the valence-band top and 1.18 eV below the conduction-band bottom. (+2/+1) lies 1.98 eV above the valence-band top and 0.30 eV below the conduction-band bottom. (+1/0) isn't settled: at a charge of 0, its electron might trap itself in so polar a crystal, and no distortion that would trap it was calculated. It isn't known whether the defect can turn negative.", "Counting from the valence-band top, the study from r²SCAN's energies, in the same gap, has (+3/+2) at 1.05 eV; (+2/+1) at 1.98 eV; (+1/0) not settled.", "At a charge of +3, its 4 nearest La (at first 2.35 to 2.44 Å away) move about 0.3 Å outwards. At a charge of +2, with one unpaired electron and 89% of the atoms' spin on four La, its 4 nearest La (at first 2.35 to 2.44 Å away) move about 0.2 Å outwards. At a charge of +1, its 4 nearest La (at first 2.35 to 2.44 Å away) move about 0.2 Å outwards.", "Much of the conduction-band bottom lies on La, whose 4f levels r²SCAN misplaces, so the defect's levels are less sure than usual.", "The study in r²SCAN has these doubts, which the hybrid hasn't tested. With the Fermi level at the valence-band top, O on N's site and a distant vacancy of O together cost 0.6 eV less, so there this vacancy may turn into such a pair."]}, "run_times": {"this_property": ["Our DFT code, r²SCAN single point (24 atoms, 24 k-points): 19 s on 4 vCPUs (Intel Xeon).", "Our DFT code, HSE06 single point with band energies (24 atoms, 24 k-points, bands at 3 k-points): 4.4 min on 32 vCPUs (Intel Xeon).", "Our DFT code, r²SCAN single point with band energies (24 atoms, 40 k-points, bands at 4 k-points): 13 s on 16 vCPUs (Intel Xeon).", "Our DFT code, r²SCAN DFPT Γ-point phonons, permittivity and Born charges with their ground state (24 atoms, 40 k-points, 160-point k-mesh for the field's response in a reduced basis): 66 min on 16 vCPUs (AMD EPYC).", "pydefect, finite-size charge corrections, 12 runs: 1 to 2 s each on 4 vCPUs, summing to 21 s.", "Its runs, timed or not, include those on the perfect crystal, and the semilocal search for the defect's structures."]}}